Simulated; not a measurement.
{"formula": "GdTaO4", "space_group": "P2/c", "property": "relaxed structure and formation energy", "method": {"name": "r²SCAN", "program": "dft", "known_error": "On oxides and halides in our tests, it missed measured formation enthalpies by 0.07 eV per atom and volumes by 1% on average. Its competing phases and elements may have used one too. Put on one zero, their energies agreed within 0.13 meV per atom in nine of ten, but about one magnetic run in fifty ended in another state."}, "notes": ["A learned potential took the relaxation's first steps, and DFT finished it. No distortion of lower symmetry was looked for, except any that an order of spins or orbitals brings, so the crystal may be unstable against one.", "The values with spin–orbit coupling rest on a further run, with no atom moved and the spins started along c. All the others leave it out.", "The hull is built from a list of measured and predicted phases of these elements, in the same method. Most of those were relaxed by a learned potential and then loosely by DFT, which in a few left the potential's cell as it was.", "In our tests the cohesive energies of 22 transition metals missed by 0.4 eV per atom on average, and a compound carries its elements' errors in proportion.", "A label such as O1 counts that element's sites, in the structure's order.", "The formation energy is relative to ferromagnetic hcp Gd, bcc Ta and O₂ molecules.", "In a wide-gap oxide of Ti, V, Nb, Ta, Mo or W, the gap in r²SCAN is typically 0 to 15% below the measured edge of absorption, by our tests.", "r²SCAN can choose the wrong magnetic order, or give one to a crystal that really has none."], "values": {"formation_energy_eV_per_atom": -3.512, "energy_above_hull_meV_per_atom": 0, "cohesive_energy_eV_per_atom": 7.4, "band_gap_eV": 4.51, "gap_is_direct": false, "least_direct_gap_eV": 4.76, "density_g_per_cm3": 8.81, "volume_Å3_per_atom": 12.63, "magnetic_order": "antiferromagnetic", "kind_of_order_is_decided_in_this_method": true, "net_moment_μB_per_formula_unit": 0.0, "formation_energy_with_spin_orbit_eV_per_atom": -3.509, "band_gap_with_spin_orbit_eV": 4.47, "dimensions_of_bonding": 3, "is_polar": false, "nearest_neighbours_Å": {"Ta–O": 1.87, "Gd–O": 2.32}, "neighbours": {"Gd": "8 O at 2.32 to 2.55 Å", "Ta": "6 O (2 at 1.87, 2 at 1.98 and 2 at 2.21 Å)", "O1": "1 Ta at 1.87 Å and 2 Gd at 2.32 and 2.39 Å", "O2": "2 Ta at 1.98 and 2.21 Å and 2 Gd at 2.36 and 2.55 Å"}, "shortest_distances_of_other_pairs_Å": {"Ta–Ta": 3.41, "Gd–Ta": 3.52, "Gd–Gd": 3.72}, "lowest_mixture_of_other_formulas": [{"formula": "GdTa3O9", "space_group": "P2_1/m", "share_of_atoms": 0.542, "formation_energy_eV_per_atom": -3.294, "structure_is_from": "the Materials Project"}, {"formula": "Gd3TaO7", "space_group": "C222_1", "share_of_atoms": 0.458, "formation_energy_eV_per_atom": -3.632, "structure_is_from": "the Materials Project"}], "energy_above_that_mixture_meV_per_atom": -63}, "measured": ["Measured on GdTaO4 (C2/c): saturation moment per atom 1.147 μB (powder, saturating magnetisation at 2 K and 9 T).", "Measured: volume 12.61 Å³/atom (diffraction)."], "structure": {"cell": {"a": 5.167, "b": 5.515, "c": 5.356, "beta": 96.67}, "sites": [["Gd", "2e", 0, 0.2342, 0.25], ["Ta", "2f", 0.5, 0.6913, 0.25], ["O", "4g", 0.2535, 0.0877, 0.604], ["O", "4g", 0.2713, 0.437, 0.9921]], "relaxed_in": "r²SCAN", "before_relaxation": {"source": "a calculated one from the Materials Project", "space_group": "P2/c", "cell": {"a": 5.171, "b": 5.511, "c": 5.363, "beta": 96.64}, "sites": [["Gd", "2e", 0, 0.2345, 0.25], ["Ta", "2f", 0.5, 0.692, 0.25], ["O", "4g", 0.2535, 0.0861, 0.6031], ["O", "4g", 0.2707, 0.4377, 0.9914]]}}, "notes_on_the_results": {"notes": ["Through its 8 O, Gd shares edges with 4 Gd and 4 Ta, and corners with 4 Ta. Through its 6 O, Ta shares edges with 4 Gd and 2 Ta, and corners with 4 Gd.", "Another structure of this formula, one from the Materials Project in space group C2/c, lies 5 meV per atom above the crystal, which counts as a tie, and has nearly the same volume.", "The relaxed crystal is itself among the listed phases, one from the Materials Project, and the Materials Project or the COD lists a sample in its space group.", "The band gap is indirect, from Γ to a point near k = (0.36, 0.5, 0.37). The least direct gap lies at Γ. Here k is in the reciprocal axes of the conventional cell."]}, "run_times": {"relaxation_and_ground_state": ["r²SCAN single point, 12 runs (spin-polarised): from 5 s (12 atoms, 60 k-points, light settings) to 30 s (24 atoms, 30 k-points, light settings) on 4 vCPUs (AMD EPYC), summing to 2.4 min.", "r²SCAN single point, 8 runs (spin-polarised): from 4 s (24 atoms, 36 k-points, light settings) to 11 s (12 atoms, 280 k-points) on 16 vCPUs (AMD EPYC), summing to 51 s.", "r²SCAN relaxation (12 atoms, 60 k-points, spin-polarised, 7 steps): 6 s on 16 vCPUs (AMD EPYC).", "r²SCAN single point with band energies, 3 runs (12 atoms, 280 k-points, spin-polarised): from 18 s (bands at 29 k-points) to 23 s (bands at 15 k-points) on 16 vCPUs (AMD EPYC), summing to 62 s.", "r²SCAN single point with band energies (12 atoms, 36 k-points, bands at 14 k-points, spin-polarised): 21 s on 4 vCPUs (Intel Xeon Platinum 8259CL).", "r²SCAN+SOC single point with band energies (12 atoms, 36 k-points, bands at 14 k-points): 29 s on 16 vCPUs (AMD EPYC).", "Together these used 50 vCPU-minutes."]}}